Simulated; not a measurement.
{"formula": "Ba3CuGa4", "space_group": "Pmmn", "property": "Bader charges", "method": {"name": "r²SCAN, with Bader's analysis of the density", "program": "our DFT code", "known_error": "In our tests on over 100 crystals, our DFT code's and VASP's mean charges of an element differed by 0.01 e in the median, and by about 0.3 e at most, in perchlorates, where our DFT code's match a calculation with all the electrons."}, "notes": ["Sites are numbered by element in the order of the structure's list, and are given only where an element's atoms differ by 0.05 e or more.", "A Bader charge is not an oxidation state: in a salt it's usually smaller, and in an alloy it also counts how the atoms share the space.", "Our own script averages the atoms' charges, and gives any maximum of the density on a bond between two like atoms of a non-metal or metalloid to those atoms.", "Electrons between the atoms, as in an electride, count as an atom's unless the density has a maximum there."], "values": {"mean_charges_e": {"Ba": 1.16, "Cu": -0.54, "Ga": -0.73}, "charges_of_unlike_sites_e": {"Ga1": -0.84, "Ga2": -0.63}, "mean_basin_volumes_Å3": {"Ba": 30.7, "Cu": 19.6, "Ga": 30.2}}, "structure": {"origin_choice": 2, "cell": {"a": 6.1, "b": 12.39, "c": 6.148}, "sites": [["Ba", "2a", 0.25, 0.25, 0.0346], ["Ba", "4e", 0.25, 0.5049, 0.6867], ["Cu", "2b", 0.25, 0.75, 0.8231], ["Ga", "4e", 0.25, 0.6402, 0.1791], ["Ga", "4f", 0.5195, 0.25, 0.5248]], "relaxed_in": "r²SCAN", "starting_structure": "a calculated one from the Alexandria database"}, "ground_state": {"method": "r²SCAN", "program": "our DFT code", "energy_above_hull_meV_per_atom": 50, "magnetic_order": "none"}, "run_times": {"this_property": ["Our DFT code, r²SCAN single point with Bader charges (16 atoms, 196 k-points): 14 s on 16 vCPUs (AMD EPYC)."]}}